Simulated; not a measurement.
{"title": "The residual resistivity of PtSi (MnP type) with O between the sites, 6.0 for each 100 of all its sites", "composition, at.%": {"Si": 47.2, "Pt": 47.2, "O": 5.7}, "the perfect crystal": "PtSi (MnP type), Pnma (62)", "series": ["The residual resistivity of PtSi (MnP type) with O between the sites", "The residual resistivity of PtSi (MnP type) with defects, about 6 for each 100 of all the crystal's sites", "The residual resistivity of conductors with O between the sites, about 6 for each 100 of all the crystal's sites"], "method": "The Kubo–Greenwood formula, summed by our own script on the levels and velocities of plane-wave PAW DFT in VASP 6.6.1, in r²SCAN, PBEsol and LDA, all on structures that PBEsol relaxed at 520 eV on 2×2×2 k-points. Each method has one self-consistent run on each cell, on 8 other inequivalent k-points, at 400 eV, with a Gaussian smearing of 0.1 eV and the PBE PAW datasets O, Si and Pt. The runs have no spin, and no moments were tried. A periodic cell conducts perfectly by itself, so each one's conductivity, as a mean over directions, was summed with an added scattering rate η of 0.1 to 0.5 eV (a Lorentzian's half width), and fitted to 1/(ρ + aη) + cη. The result is the cells' mean ρ, and the extrapolation is our own. The atoms are at rest, so it leaves out phonons, as well as grain boundaries, surfaces, spin–orbit coupling and localisation beyond the cell.", "structures found by": "Three supercells of different shapes each had 100 Si and 100 Pt sites. In each, 12 O atoms were put at random, but at least 2.45 Å apart, on images of one place. That place is the lowest that the learned potential PET-MAD found for a lone one, by relaxing it from 8 holes and points between neighbours. Each cell was shaken and relaxed on PET-MAD, and PBEsol then relaxed its atoms and its cell. The disorder is frozen in, and wasn't annealed. We didn't calculate whether the crystal would hold so much, or would hold it in this form, so a real film may instead have other defects, clusters or a second phase.", "our tests": "We compared about 680 of our results with about 3 defects for each 100 sites, in PBEsol, with the dilute limit by another method and program, which they needn't match exactly. In hosts with ample carriers, about 530 defects with no spin gave a median of 0.99 times that limit, with four fifths between 0.78 and 1.22 times, and all between 0.3 and 2.5. Another 70 weak scatterers, whose limit is under 5 µΩ·cm, gave 0.8 to 2.3 times, and 34 that were run with spin 0.2 to 1.9. In semimetals and other hosts with few carriers, 46 gave 0.1 to 3.3 times. That leaves out the cases that we call unresolved and ten whose guests lay in another place, and no larger amount was compared. The functionals share these errors, so their spread is no bound on them.", "lab check": "This method narrowly passed its lab check on crystals. r²SCAN (or PBEsol, for three with moments) was off by a factor of 1.32 on average, where our limit for passing is 1.35, against the measured residual resistivities of 21 crystals with 2 to 26% of vacancies or solutes. It gave 0.6 to 1.3 times the measured value, but 3.5 times for one nitride whose perfect crystal is unstable. It put in the right order all ten pairs that differ only in amount, and whose measured values differ by over 20%. None had interstitials or exchanged atoms, and none was of NiAl, TiN, Ru, Mo, Rh or Ir.", "doubts": ["Some of these results are doubtful; see the notes after them."], "results": {"r²SCAN": {"the residual resistivity, in µΩ·cm": 178, "the same from each cell alone, µΩ·cm": [148, 216, 170], "the same from η of 0.2 to 0.6 eV, µΩ·cm": 185, "the same for the perfect crystal, which should give zero, µΩ·cm": 2.2, "states at the Fermi level, per eV and atom": 0.22, "the perfect crystal's states there": 0.27}, "PBEsol": {"the residual resistivity, in µΩ·cm": 173, "the same from each cell alone, µΩ·cm": [143, 205, 169], "the same from η of 0.2 to 0.6 eV, µΩ·cm": 179, "the same for the perfect crystal, which should give zero, µΩ·cm": 2.8, "states at the Fermi level, per eV and atom": 0.24, "the perfect crystal's states there": 0.29}, "LDA": {"the residual resistivity, in µΩ·cm": 171, "the same from each cell alone, µΩ·cm": [142, 204, 168], "the same from η of 0.2 to 0.6 eV, µΩ·cm": 178, "the same for the perfect crystal, which should give zero, µΩ·cm": 2.9, "states at the Fermi level, per eV and atom": 0.24, "the perfect crystal's states there": 0.28}}, "the methods' range, as % of their mean": 4, "the resistivity over the number of defects for each 100 of all the sites, µΩ·cm": {"r²SCAN": 30, "PBEsol": 29, "LDA": 28}, "each element's rough share of the states at the Fermi level within the atoms' spheres, in r²SCAN, %": {"Si": 21, "Pt": 77, "O": 3}, "the relaxed cells, in PBEsol": {"density, g/cm³": 12.0, "the perfect crystal's density, g/cm³": 12.4, "swelling over the perfect crystal with as many sites, % by volume (unsure by 0.5 points or more)": 4.6, "a guest's mean number of host atoms within 1.25 times its distance from the second nearest": {"Si": 2.0, "Pt": 0.4}, "the largest principal strain of any cell against the perfect crystal, at equal volumes, % (unsure by up to 2 points)": 2.2, "rms move of the atoms from their sites, Å": 0.29, "shortest and typical distance from an atom of the first element to the nearest of the second, Å": {"O–O": [3.2, 4.25], "O–Pt": [2.03, 2.15], "O–Si": [1.65, 1.68], "Pt–Pt": [2.5, 2.83], "Pt–Si": [2.26, 2.39], "Si–Si": [2.52, 2.83]}}, "the first cell": {"vectors, Å": [[5.57, 3.56, -12.103], [11.296, 7.319, 6.185], [5.648, -14.585, -0.067]], "atoms, Å": [["O", 14.0, 3.69, -5.84], ["O", 8.33, -7.27, 0.47], ["O", 19.78, -0.1, -6.43], ["O", 14.03, -5.59, 0.35], ["O", 8.41, -0.03, 0.56], ["O", 11.35, 1.76, -2.46], ["O", 5.53, 3.24, -8.77], ["O", 5.73, 1.65, -3.33], ["O", 11.24, -7.27, -3.45], ["O", 14.31, 7.36, -0.36], ["O", 11.45, -7.33, 3.55], ["O", 5.43, -0.13, -8.62], ["Si", 12.31, -10.14, -8.56], ["Si", 10.26, 6.34, -9.37], ["Si", 9.42, 4.59, -6.35], ["Si", 7.45, -11.88, 0.46], ["Si", 12.27, -6.47, -8.57], ["Si", 10.24, -7.89, 2.48], ["Si", 15.03, -6.47, -6.49], ["Si", 7.48, -8.67, 0.18], ["Si", 12.14, -2.83, -8.82], ["Si", 10.29, -4.35, 2.57], ["Si", 15.11, -2.76, -6.6], ["Si", 7.34, -4.77, 0.42], ["Si", 6.57, -2.83, -2.61], ["Si", 10.24, -1.15, -3.61], ["Si", 9.44, -2.92, -0.61], ["Si", 7.57, -1.05, -5.48], ["Si", 12.19, 0.77, -8.65], ["Si", 10.33, -0.81, 2.61], ["Si", 15.1, 0.95, -6.51], ["Si", 7.45, -1.35, 0.22], ["Si", 6.82, 0.96, -2.25], ["Si", 10.12, 2.51, -3.36], ["Si", 9.58, 0.7, -0.46], ["Si", 7.57, 2.74, -5.25], ["Si", 12.19, 4.32, -8.52], ["Si", 10.39, 2.78, 2.71], ["Si", 15.27, 4.43, -6.65], ["Si", 7.41, 2.58, 0.82], ["Si", 12.4, -10.01, -2.23], ["Si", 10.26, 6.17, -3.3], ["Si", 9.43, 4.55, -0.23], ["Si", 12.99, -8.19, -5.56], ["Si", 17.88, -6.55, -8.32], ["Si", 10.43, 6.39, 2.74], ["Si", 15.0, 8.11, -6.27], ["Si", 13.2, -8.4, 0.81], ["Si", 12.41, -6.54, -2.4], ["Si", 15.93, -4.67, -3.57], ["Si", 15.26, -6.32, -0.55], ["Si", 13.11, -4.54, -5.61], ["Si", 12.3, -6.0, 3.02], ["Si", 15.96, -4.55, 2.6], ["Si", 15.04, -6.43, 5.37], ["Si", 12.89, -4.35, 0.3], ["Si", 12.24, -2.81, -2.69], ["Si", 15.87, -0.97, -3.55], ["Si", 14.99, -2.68, -0.55], ["Si", 13.1, -0.93, -5.64], ["Si", 12.31, -2.69, 3.54], ["Si", 15.78, -0.99, 2.54], ["Si", 15.09, -2.27, 5.89], ["Si", 13.0, -0.86, 0.49], ["Si", 12.24, 0.41, -2.83], ["Si", 15.86, 2.74, -3.47], ["Si", 15.04, 0.97, -0.46], ["Si", 12.8, 2.56, -5.44], ["Si", 12.32, 0.98, 3.61], ["Si", 4.56, -4.78, -3.5], ["Si", 3.71, -6.28, -0.58], ["Si", 13.17, 2.83, 0.57], ["Si", 12.26, 4.46, -2.35], ["Si", 15.73, 6.5, -3.61], ["Si", 15.06, 4.6, -0.43], ["Si", 13.05, 6.38, -5.3], ["Si", 12.36, 4.71, 3.68], ["Si", 4.66, -1.19, -3.57], ["Si", 3.79, -2.67, -0.54], ["Si", 13.14, 6.65, 0.7], ["Si", 17.86, -6.45, -2.44], ["Si", 21.26, -4.4, -3.74], ["Si", 3.87, 1.48, -6.25], ["Si", 18.76, -4.52, -5.54], ["Si", 6.67, -13.49, -2.56], ["Si", 4.53, 2.79, -3.51], ["Si", 3.91, 0.97, -0.47], ["Si", 18.63, -4.4, 0.48], ["Si", 17.86, -2.74, -2.56], ["Si", 10.22, -8.21, -9.67], ["Si", 9.43, -9.98, -6.7], ["Si", 18.55, -0.8, -5.47], ["Si", 6.53, -9.94, -2.8], ["Si", 10.46, -8.74, -3.22], ["Si", 9.62, -10.02, -0.36], ["Si", 7.35, -8.14, -5.74], ["Si", 17.84, 0.82, -2.51], ["Si", 10.23, -4.52, -9.63], ["Si", 9.38, -6.41, -6.56], ["Si", 18.62, 2.77, -5.41], ["Si", 6.55, -6.41, -2.57], ["Si", 10.16, -4.75, -3.73], ["Si", 9.45, -6.67, -0.7], ["Si", 7.4, -4.67, -5.61], ["Si", 6.62, -2.96, -8.63], ["Si", 10.17, -0.95, -9.64], ["Si", 9.45, -2.79, -6.56], ["Si", 7.32, -0.84, -11.56], ["Si", 6.85, 0.75, -8.32], ["Si", 10.17, 2.71, -9.54], ["Si", 9.37, 0.91, -6.5], ["Si", 1.79, -0.8, 0.53], ["Pt", 5.5, 1.02, 1.35], ["Pt", 11.27, -8.38, -7.35], ["Pt", 8.27, 4.49, -10.21], ["Pt", 14.12, -8.22, -7.84], ["Pt", 11.26, -9.86, 1.53], ["Pt", 11.29, -4.57, -7.43], ["Pt", 8.44, -10.18, 1.88], ["Pt", 14.09, -4.6, -7.88], ["Pt", 11.07, -5.95, 0.97], ["Pt", 11.31, -1.14, -7.4], ["Pt", 8.57, -6.03, 2.22], ["Pt", 14.09, -0.79, -7.79], ["Pt", 11.28, -2.9, -5.01], ["Pt", 5.63, -0.84, -1.19], ["Pt", 8.43, -2.95, -4.25], ["Pt", 8.42, -1.21, -2.06], ["Pt", 11.16, -2.58, 1.2], ["Pt", 11.23, 2.48, -7.2], ["Pt", 8.34, -3.03, 1.67], ["Pt", 13.99, 2.35, -8.2], ["Pt", 11.25, 0.49, -5.08], ["Pt", 5.74, 2.9, -0.76], ["Pt", 8.55, 0.85, -4.11], ["Pt", 8.47, 2.59, -1.58], ["Pt", 11.3, 0.96, 1.27], ["Pt", 11.34, 6.03, -7.02], ["Pt", 8.63, 1.19, 2.42], ["Pt", 14.14, 6.36, -7.52], ["Pt", 11.11, 4.19, -4.64], ["Pt", 11.44, -8.21, -0.78], ["Pt", 8.3, 4.69, -4.03], ["Pt", 14.17, -8.17, -1.7], ["Pt", 11.27, 4.63, 1.45], ["Pt", 16.85, -4.99, -6.81], ["Pt", 8.45, 4.27, 2.1], ["Pt", 14.27, -8.48, 4.3], ["Pt", 16.83, -6.7, -4.71], ["Pt", 11.23, -4.62, -1.48], ["Pt", 14.07, -6.31, -4.2], ["Pt", 14.09, -4.29, -2.09], ["Pt", 16.97, -6.34, 1.23], ["Pt", 16.85, -0.92, -7.22], ["Pt", 14.31, -6.8, 2.08], ["Pt", 14.04, -4.79, 3.89], ["Pt", 16.85, -2.87, -4.87], ["Pt", 11.23, -1.1, -1.23], ["Pt", 14.07, -2.6, -4.3], ["Pt", 14.09, -0.77, -1.84], ["Pt", 16.78, -2.77, 1.11], ["Pt", 16.89, 2.71, -7.15], ["Pt", 13.98, -2.67, 1.81], ["Pt", 14.09, -0.77, 4.26], ["Pt", 16.89, 0.86, -4.84], ["Pt", 11.22, 3.03, -0.7], ["Pt", 14.1, 0.97, -4.21], ["Pt", 14.18, 2.82, -1.74], ["Pt", 5.47, -6.57, -4.98], ["Pt", 11.37, 2.83, 4.97], ["Pt", 14.04, 0.98, 1.91], ["Pt", 14.09, 2.87, 4.28], ["Pt", 16.88, 4.6, -4.78], ["Pt", 11.3, 6.32, -0.95], ["Pt", 14.04, 4.66, -3.97], ["Pt", 13.95, 6.21, -1.99], ["Pt", 5.54, -3.19, -4.87], ["Pt", 11.43, 6.62, 4.93], ["Pt", 14.05, 4.75, 1.89], ["Pt", 2.9, -0.8, -1.86], ["Pt", 16.86, 8.38, -4.99], ["Pt", 16.82, -4.6, -1.21], ["Pt", 13.99, 8.33, -3.99], ["Pt", 19.59, -4.37, -1.81], ["Pt", 5.69, 0.28, -5.01], ["Pt", 5.83, -11.64, -1.37], ["Pt", 2.72, 1.34, -4.08], ["Pt", 8.67, -11.76, -1.75], ["Pt", 11.04, -9.84, -11.28], ["Pt", 16.87, -1.02, -1.2], ["Pt", 19.62, -2.56, -4.22], ["Pt", 8.42, -8.08, -8.02], ["Pt", 11.17, -10.17, -4.98], ["Pt", 5.61, -8.23, -1.3], ["Pt", 8.33, -9.87, -4.47], ["Pt", 8.47, -8.54, -2.06], ["Pt", 11.24, -6.37, -10.96], ["Pt", 16.96, 2.52, -1.14], ["Pt", 8.43, -6.16, -10.11], ["Pt", 8.48, -4.52, -7.86], ["Pt", 11.35, -6.22, -5.34], ["Pt", 5.59, -4.52, -1.19], ["Pt", 8.26, -6.43, -4.28], ["Pt", 8.44, -4.83, -1.88], ["Pt", 5.45, -6.27, 1.05], ["Pt", 5.81, -1.56, -6.98], ["Pt", 8.31, -2.69, -10.28], ["Pt", 8.53, -0.9, -7.85], ["Pt", 5.51, -2.64, 1.16], ["Pt", 5.99, 2.32, -6.81], ["Pt", 8.31, 0.94, -10.21], ["Pt", 8.54, 2.89, -7.77]]}, "notes_on_the_results": {"doubts": ["Even with no defects, the shaken crystal's atoms ended 0.10 Å (rms) from the sites that another functional gave, so the host is unstable, or its structure depends on the functional. Its own distortion is in these values and in the perfect crystal's.", "In our other runs, in r²SCAN, this crystal distorted throughout a point defect's cell, so part of the value may come from the host's own distortion."]}, "run_times": ["relaxations with the learned potential PET-MAD, and not DFT, 5 runs (57 to 212 atoms): 53 to 1,839 s each on 4 vCPUs (AMD EPYC, Intel Xeon).", "PBEsol relaxation, in VASP, 9 runs (200 to 212 atoms): 1,764 to 7,390 s each on 32 vCPUs (AMD EPYC).", "r²SCAN single point with optical matrix elements, in VASP, 6 runs (200 to 212 atoms): 1,473 to 2,802 s each on 32 vCPUs (AMD EPYC, Intel Xeon).", "PBEsol single point with optical matrix elements, in VASP, 6 runs (200 to 212 atoms): 897 to 2,731 s each on 32 vCPUs (AMD EPYC, Intel Xeon).", "LDA single point with optical matrix elements, in VASP, 6 runs (200 to 212 atoms): 1,243 to 4,477 s each on 32 vCPUs (AMD EPYC)."]}